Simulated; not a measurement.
{"formula": "LaCrO4", "space_group": "I4_1/amd", "property": "relaxed structure and formation energy", "method": {"name": "r²SCAN+U (U = 1 eV on Cr)", "program": "dft", "known_error": "On oxides and halides with a U in our tests, it missed measured formation enthalpies by 0.03 eV per atom and volumes by 1% on average. Its competing phases and elements may have used any of our builds. Put on one zero, their energies agreed within 0.13 meV per atom in nine of ten, but about one magnetic run in fifty ended in another state."}, "notes": ["A learned potential took the relaxation's first steps, and DFT finished it. No distortion of lower symmetry was looked for, except any that an order of spins or orbitals brings, so the crystal may be unstable against one.", "The hull is built from a list of measured and predicted phases of these elements, in the same method. Most of those were relaxed by a learned potential and then loosely by DFT, which in a few left the potential's cell as it was.", "The energies of the metals with a U, and of O₂, F₂ and Cl₂, each have a shift that is fitted to measured formation enthalpies.", "The formation energy is relative to double hcp La, Cr's fitted energy and O₂'s fitted energy.", "r²SCAN+U can choose the wrong magnetic order, or give one to a crystal that really has none."], "caution": "Some of these results are doubtful; see the notes after them.", "structure": {"origin_choice": 2, "cell": {"a": 7.437, "c": 6.504}, "sites": [["La", "4a", 0, 0.75, 0.125], ["Cr", "4b", 0, 0.25, 0.375], ["O", "16h", 0, 0.0756, 0.2065]], "relaxed_in": "r²SCAN+U (U = 1 eV on Cr)", "before_relaxation": {"source": "a guess, made by putting other elements into another crystal's structure, and relaxing or resizing it with learned potentials", "space_group": "I4_1/amd", "origin_choice": 2, "cell": {"a": 7.454, "c": 6.493}, "sites": [["La", "4a", 0, 0.75, 0.125], ["Cr", "4b", 0, 0.25, 0.375], ["O", "16h", 0, 0.0744, 0.2075]]}}, "values": {"formation_energy_eV_per_atom": -2.786, "energy_above_hull_meV_per_atom": 2, "band_gap_eV": 0.5, "gap_is_direct": true, "least_direct_gap_eV": 0.5, "density_g_per_cm3": 4.71, "volume_Å3_per_atom": 14.99, "magnetic_order": "antiferromagnetic", "kind_of_order_is_decided_in_this_method": true, "net_moment_μB_per_formula_unit": 0.0, "dimensions_of_bonding": 3, "is_polar": false, "nearest_neighbours_Å": {"Cr–O": 1.7, "La–O": 2.48}, "neighbours": {"La": "8 O (4 at 2.48 and 4 at 2.52 Å)", "Cr": "4 O at 1.70 Å [CrO₄ tetrahedron, angles 100 to 115°]", "O": "1 Cr at 1.70 Å and 2 La at 2.48 and 2.52 Å"}, "shortest_distances_of_other_pairs_Å": {"La–Cr": 3.25}, "lowest_mixture_of_other_formulas": [{"formula": "La2CrO6", "space_group": "C2/c", "share_of_atoms": 0.625, "formation_energy_eV_per_atom": -3.02, "structure_is_from": "the Materials Project"}, {"formula": "La2Cr3O12", "space_group": "Fddd", "share_of_atoms": 0.236, "formation_energy_eV_per_atom": -2.417, "structure_is_by_analogy": true}, {"formula": "Cr2O3", "space_group": "R-3c", "share_of_atoms": 0.139, "formation_energy_eV_per_atom": -2.375, "structure_is_from": "the Materials Project"}], "energy_above_that_mixture_meV_per_atom": 2}, "notes_on_the_results": {"notes": ["Through its 8 O, La shares edges with 4 La and 2 Cr, and corners with 4 Cr. Through its 4 O, Cr shares edges with 2 La, and corners with 4 La.", "Another structure of this formula, one from the Materials Project in space group P2_1/c, lies 3 meV per atom below the crystal, which counts as a tie, and its volume is about 8% smaller.", "The relaxed crystal is itself among the listed phases, one built by analogy with a form of PrCrO₄.", "Occupations of the d shells' natural orbitals, out of 1 for each spin, with U = 1 eV on Cr: Cr, majority 0.96, 0.43 × 2, 0.40, 0.36 and minority 0.39 × 2, 0.35, 0.33, 0.26.", "The electrons with a U may settle in several states, and this is the lowest that a search found in this cell.", "The band gap is direct, at the zone-boundary point k = (1, 0, 0). Here k is in the reciprocal axes of the conventional cell.", "In our tests on oxides of tetravalent or pentavalent Cr, so narrow a gap in r²SCAN with a U was typically a quarter of HSE06's. So it may be several times too narrow, though the only one that we could set against measurement was too wide."]}, "run_times": {"relaxation_and_ground_state": ["The learned potential PET-OMat, first guess at the structure, which DFT may not use (12 atoms): 11 s on 4 vCPUs (AMD EPYC).", "r²SCAN+U single point, 14 runs: from 7 s (12 atoms, 45 k-points, spin-polarised) to 23 s (12 atoms, 6×6×6 k-mesh, spin-polarised) on 4 vCPUs (AMD EPYC), summing to 3.1 min.", "r²SCAN+U single point, 6 runs (24 atoms, spin-polarised, light settings): from 8 s (32 k-points) to 18 s (64 k-points) on 16 vCPUs (AMD EPYC), summing to 70 s.", "r²SCAN+U search for the lowest filling of the orbitals, 2 runs (12 atoms, 3×3×3 k-mesh, spin-polarised, light settings): 10 s to 1.9 min each on 4 vCPUs (AMD EPYC).", "r²SCAN+U relaxation (12 atoms, 5×5×5 k-mesh, spin-polarised, 5 steps): 10 s on 16 vCPUs (AMD EPYC).", "r²SCAN+U single point with band energies, 2 runs (12 atoms, 6×6×6 k-mesh, spin-polarised): 14 s (bands at 33 k-points) and 20 s (bands at 95 k-points) on 16 vCPUs (AMD EPYC).", "r²SCAN+U single point with band energies (12 atoms, 6×6×6 k-mesh, bands at 14 k-points, spin-polarised): 28 s on 4 vCPUs (AMD EPYC).", "Together these used 54 vCPU-minutes."]}}